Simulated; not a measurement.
{"formula": "Sc4S3", "space_group": "Cmmm", "property": "band gap", "method": {"name": "HSE06, without phonons or spin–orbit coupling", "program": "dft", "known_error": "In our tests HSE06 closed several narrow gaps, of up to 0.3 eV, and an optical one of 0.75 eV. A zero can also be false where the real crystal has a lower symmetry."}, "notes": ["The calculation keeps the crystal's symmetry, so it could miss a gap that needs orbitals or charges to order, or atoms to pair."], "values": {"band_gap_eV": 0.0}, "structure": {"cell": {"a": 7.231, "b": 10.189, "c": 3.638}, "sites": [["Sc", "4g", 0.2496, 0, 0], ["Sc", "4j", 0, 0.2502, 0.5], ["S", "2c", 0.5, 0, 0.5], ["S", "4e", 0.25, 0.25, 0]], "relaxed_in": "r²SCAN", "starting_structure": "a calculated one from the Alexandria database"}, "ground_state": {"method": "r²SCAN", "program": "dft", "energy_above_hull_meV_per_atom": 10, "band_gap_eV": 0.0, "magnetic_order": "none"}, "run_times": {"this_property": ["HSE06 single point with band energies (7 atoms, 128 k-points, bands at 8 k-points): 77 s on 16 vCPUs (AMD EPYC)."]}}